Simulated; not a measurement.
{"formula": "Mo2Fe3Ni", "space_group": "P6_3/mmc", "property": "optical response and colour of a metal", "method": {"name": "r²SCAN", "program": "dft", "known_error": "In our tests on 21 metals, its reflectance near 633 nm missed the measured one by 4 percentage points in the median, but by 19 to 28 in copper, TiN and AuAl₂, and in an earlier test by 38 in VN."}, "notes": ["The spectrum is that of independent particles, without local fields or spin–orbit coupling. The free electrons' damping isn't calculated, but taken as 0.1 eV. The transitions between bands are smeared by 0.1 eV, and their lifetimes, which would smooth peaks and dips, are left out.", "A reflectance is a flat surface's at normal incidence, and the colour is that of its mirror reflection in daylight. They and ε are means over polarisations. The film is free-standing and has that mean ε, and the sunlight is AM1.5G. The sphere is far smaller than the wavelength, and a value for a range is a mean over photon energy.", "These are the figures of the magnetic order that is given, and can change much with that order. The plasma energy and colour can be far off if the moments are false.", "The lowest plasmon is taken as the first energy at which ε₁ rises through zero with an ε₂ under 2, or under 5 if that zero is sharp. The strongest peak of energy loss can lie far higher. Over 8 eV ε₁ often grazes zero, so the plasmon can be many eV wide, and another zero could have counted. Its energy hasn't been tested against measurement.", "The remaining notes are on the crystal's structure and ground state.", "r²SCAN puts the magnetic metals Cr, Fe and Co too low in energy beside many of their compounds, so one that has been made can seem unstable, most of all where that element is among its competing phases.", "r²SCAN can give a metal moments that are too large, or that the real one lacks, and can choose the wrong order."], "structure": {"cell": {"a": 4.693, "c": 7.893}, "sites": [["Mo", "4f", "1/3", "2/3", 0.0591], ["Fe", "6h", 0.8306, 0.6612, 0.25], ["Ni", "2a", 0, 0, 0]], "relaxed_in": "r²SCAN", "starting_structure": "a calculated one from the Alexandria database"}, "values": {"unscreened_plasma_energy_of_free_electrons_eV": 2.68, "least_unscreened_plasma_energy_over_polarisations_eV": 2.14, "polarisation_of_plasmon_and_onset": "across c", "lowest_plasmon_eV": 9.91, "interband_onset_eV": null, "reflectance_percent": {"450 nm": 63, "550 nm": 63, "633 nm": 63, "650 nm": 63}, "permittivity_at_633_nm": {"ε1": -2.8, "ε2": 34}, "interband_ε2": {"0.5 eV": 111, "0.75 eV": 92, "1 eV": 58, "1.25 eV": 51, "1.5 eV": 44, "2 eV": 33, "3 eV": 20, "5 eV": 10}, "plasmonic_quality_−ε1/ε2_at_633_nm": 0.08, "colour_CIELAB": {"L*": 84, "a*": 0, "b*": 1, "C*": 1}, "sunlight_absorbed_by_an_opaque_piece_percent": 33, "daylight_through_a_10_nm_film_percent": 13, "width_of_hyperbolic_range_eV": 0.0, "absorption_of_a_small_sphere_in_water_um2_per_um3": {"400 to 700 nm": 9.9, "700 to 1350 nm": 3.1}, "mean_interband_ε2_from_800_to_2500_nm": 68}, "ground_state": {"method": "r²SCAN", "program": "dft", "energy_above_hull_meV_per_atom": 150, "magnetic_order": "antiferromagnetic"}, "notes_on_the_results": {"notes": ["The free electrons' plasma energy is 2.68 eV (2.9 across c and 2.1 along c). The plasmon is given for light polarised across c, where the crystal conducts best. With the transitions between bands, the lowest plasmon lies at 9.91 eV, where that polarisation's ε₁ rises through zero and ε₂, with the free electrons' part, is 1.5.", "For light polarised across c, the ε₂ of the transitions between bands is already over 1 at 0.3 eV, the lowest energy that is looked at, so no onset is given. A clear window, in which it stays under 1 just above the plasmon, is looked for only where the plasmon lies under 5 eV.", "At 633 nm, by axis, ε is −5.9 + 36i across c and 3.2 + 30i along c. Depending on the polarisation, it reflects 65% across c and 59% along c, a contrast of 7 points by the unrounded values.", "The absorption of a small sphere of it in water has no strong, clear peak between 0.5 and 5 eV, but rises to 44 μm² per μm³ by 5 eV. The sphere's plasmon needs ε₁ near −3.5 and a small ε₂.", "From 1.78 eV to 2.36 eV, ε₁ is negative for one polarisation and positive for another, and that is the widest of several such stretches. But to count as hyperbolic it has to be larger in size than ε₂ in both, and no such range is 0.05 eV wide. Within that stretch it comes nearest at 2.20 eV, where ε is −8.7 + 31i across c and 5.0 + 31i along c."]}, "run_times": {"this_property": ["r²SCAN single point with independent-particle optics (12 atoms, 847 k-points, 205 bands, k·p interpolation between the k-points, spin-polarised): 81 s on 16 vCPUs (AMD EPYC)."]}}